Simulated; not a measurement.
{"material": "amorphous SiO₂/largely crystalline HfO₂ with an oxide layer of 50% P and 50% Yb, at 3.6×10¹⁴ cations/cm²", "family": "thinner and thicker dipole layers between amorphous silica and largely crystalline hafnia", "design": {"dopant": "P", "codopant": "Yb", "share": 50, "cations": 4}, "added_cations_1e14_per_cm2": {"P": 1.81, "Yb": 1.81}, "method": "Learned potentials made this structure. NEP89 quenched the two films, and PET-MAD relaxed them, and then, with every mass set to 25 u, melted the middle of the stack at 5000 K, held it at 3200 K for 4.5 ps, cooled it to 1400 K in 9 ps and then to 100 K, and relaxed it. r²SCAN in VASP at 420 eV (PAW, Γ point, dipole correction) then relaxed it for up to 12 steps, towards 0.12 eV/Å. Atoms tagged 0 stayed where the potentials put them, and those tagged 2 moved as one body. A threshold shift is the vacuum step of a blank, which is the same stack with a layer of HfO₂, less this stack's. The learned potential is poor for open 4f shells, so it melted Lu in place of Yb, and only the DFT relaxation tells the two apart. There Yb is trivalent, with its 4f electrons held in the core, so their levels are left out of the gap. In trials with P alone, at eight cations a cell, no chain of bonds joined the silica to the hafnia in 3 of 16 cells. The shift of such a cell is that of two separate faces with the oxide between them, and not of a bonded gate stack. Our DFT code has no PAW file of Eu, Gd or Yb with 4f in the core, so VASP calculated these cells. The undoped ones are our DFT code's. The blank's layer has as many cations as this one. What HSE06 adds to the blank is taken from a blank with eight. No cell was tested for whether bonds still join the silica to the hafnia.", "check_against_measurements": "At this dose the method failed its check. With La, Al and Y, mean shifts from the blank were 0.165 V off, where predicting no shift gives 0.166, though the three came out in the measured order. From the stack with no layer, which wasn't the check's zero, they were 0.05 V off. The measured values were interpolated or scaled from other doses, and the other elements and quantities are unchecked at this one. No measured shift was compared for P. No measured shift was compared for Yb.", "limits": "There is no silicon channel, gate metal or fixed charge, and the layer was put at the interface by hand. The potentials have no explicit long-range electrostatics. PET-MAD's energies favour large dipoles more than r²SCAN's do, so it probably exaggerates differences between layers. The slab's free faces can set its gap. The melt's height is fixed by an assumed volume for each oxide, which the added thickness mostly repeats.", "note": "This is one small glass. Its step scatters from glass to glass by 0.6 to 1.2 V, depending on the layer, so only the mean of many is a prediction. A state's shares are of its weight inside VASP's PAW spheres, and another division would give other shares.", "zero_of_the_shifts": "The blank only adds HfO₂ to HfO₂, which should shift nothing, yet its vacuum step lies 0.21 ± 0.05 V from that of the stack with no layer, for an unknown cause. So the zero of these shifts is unsure by about that much, and those from the blank were mostly more negative than the measured ones. This layer's mean shift is negative from the blank and positive from the stack with no layer, so the calculation doesn't show which way it moves a threshold.", "threshold_shift_of_all_cells_V": {"mean": -0.205, "standard_error": 0.078, "cells": 126, "mean_from_the_stack_with_no_layer": 0.014}, "r2SCAN": {"vacuum_step_hafnia_less_silica_eV": -1.862, "slab_gap_eV": 3.482, "highest_filled_state_shares": {"Si": 0.01, "O": 0.95, "Hf": 0.01, "Yb": 0.04, "P": 0.0}, "lowest_empty_state_shares": {"Si": 0.0, "O": 0.13, "Hf": 0.87, "Yb": 0.0, "P": 0.0}, "threshold_shift_V": 0.317, "largest_force_left_eV_per_angstrom": 0.12, "dopants": {"P": {"effective_coordination_number": 3.98, "oxygen_bond_angstrom": 1.534, "share_of_its_oxygens_on_Si": 0.0, "share_of_its_oxygens_on_Hf": 0.75}, "Yb": {"effective_coordination_number": 4.98, "oxygen_bond_angstrom": 2.182, "share_of_its_oxygens_on_Si": 0.5, "share_of_its_oxygens_on_Hf": 0.5}}, "Si_O_Si_bridges": 44, "oxygens_on_one_Si": 8, "O_O_bonds": 0}, "structure_from_the_learned_potentials": {"cell_angstrom": [10.5, 10.5, 28.0], "elements": "Si O Si Si Si O O O O Si O O Si O O O O O Si O O Si O O Si Si O Si O Si O O O O Si O O Si O Si O O O Si Si O Si Si Si O Si O O O Si O O O O O O O O Si O O O O O Si O O O Hf Hf Hf Hf Hf Hf O Hf O Hf O O O O O Hf Hf O O O O Hf O O O Hf O O O O O Hf O O O O Hf Hf Hf Hf O O O O O O O O Hf O Hf O O O Hf O O O O Hf O O O O Hf O Hf O O Hf O O Yb O O O P P O O O Yb O", "tags": "111101100011101111100011001001100010010001111001001111000110010000110111121221211111212122211222211112121211212212112211112112211122112222221222111111111111", "positions_angstrom": [[8.945, 8.945, 11.875], [8.285, 10.436, 11.84], [6.359, 7.768, 11.838], [2.292, 7.325, 9.518], [8.864, 7.868, 6.318], [10.129, 1.946, 11.752], [1.524, 6.065, 10.316], [5.533, 2.681, 6.656], [7.373, 4.471, 6.016], [2.384, 2.802, 8.871], [4.661, 0.004, 15.391], [9.299, 3.928, 10.283], [4.894, 5.081, 11.713], [10.433, 10.126, 8.547], [4.714, 10.173, 10.44], [8.687, 1.277, 9.688], [9.177, 8.322, 10.354], [3.213, 1.675, 9.656], [8.016, 7.549, 9.433], [9.747, 3.645, 5.367], [7.304, 3.575, 8.46], [9.928, 2.061, 5.747], [5.814, 6.296, 12.216], [4.101, 6.721, 16.967], [4.35, 5.27, 8.776], [6.373, 3.944, 7.166], [2.405, 8.374, 10.713], [0.784, 9.171, 7.534], [3.167, 4.187, 8.656], [1.753, 5.582, 11.86], [0.853, 4.241, 12.033], [6.188, 0.344, 5.637], [8.029, 0.079, 7.482], [1.421, 7.861, 8.22], [0.118, 3.294, 10.96], [2.064, 2.247, 7.408], [4.922, 0.519, 7.99], [5.977, 2.313, 11.724], [10.311, 8.581, 6.398], [8.949, 4.845, 6.148], [3.718, 6.763, 8.855], [10.206, 9.241, 12.873], [7.825, 7.977, 12.524], [8.526, 4.534, 9.015], [4.654, 0.966, 9.513], [1.906, 10.106, 6.851], [2.13, 1.106, 6.275], [8.663, 1.395, 11.291], [5.07, 1.144, 6.49], [5.334, 5.141, 7.507], [4.613, 10.235, 12.07], [5.328, 8.826, 12.496], [5.678, 2.065, 10.142], [8.026, 5.948, 9.598], [7.746, 10.481, 5.877], [3.649, 1.097, 5.691], [9.071, 6.394, 5.643], [5.152, 4.965, 10.129], [5.348, 3.667, 12.336], [9.815, 1.931, 7.376], [0.899, 1.515, 5.276], [5.473, 1.035, 12.564], [9.45, 4.824, 7.706], [9.256, 0.728, 8.315], [8.181, 7.773, 7.803], [7.981, 8.925, 5.437], [1.241, 6.551, 13.108], [7.581, 2.434, 11.862], [8.751, 1.072, 5.16], [4.203, 1.52, 15.588], [6.629, 7.968, 10.214], [1.052, 2.974, 9.714], [1.879, 1.025, 19.168], [7.086, 9.158, 22.411], [1.618, 2.918, 16.361], [8.836, 6.574, 21.312], [5.333, 1.322, 21.31], [0.007, 0.978, 18.474], [5.334, 6.571, 21.314], [2.354, 4.377, 17.538], [7.064, 5.74, 18.56], [10.335, 6.118, 17.012], [3.72, 5.591, 18.441], [0.681, 4.201, 15.193], [1.832, 10.453, 22.781], [7.814, 3.911, 17.585], [0.089, 5.165, 20.833], [1.886, 6.295, 19.201], [0.085, 9.161, 22.412], [1.834, 6.572, 21.317], [0.081, 10.414, 20.828], [7.918, 8.606, 18.442], [0.22, 3.13, 18.18], [3.582, 10.41, 20.826], [0.085, 3.908, 22.414], [7.086, 2.435, 21.022], [1.832, 2.759, 22.838], [3.622, 1.669, 17.192], [0.354, 5.073, 18.639], [0.212, 1.263, 16.436], [5.5, 4.2, 18.607], [8.836, 8.009, 22.839], [3.021, 8.3, 14.74], [5.334, 10.451, 22.783], [6.932, 10.217, 18.642], [0.086, 7.691, 21.022], [8.587, 1.29, 19.219], [5.219, 9.454, 17.98], [8.832, 10.451, 22.787], [3.629, 0.194, 18.472], [8.836, 1.323, 21.312], [3.585, 9.158, 22.41], [9.478, 8.093, 17.325], [1.834, 8.012, 22.84], [8.923, 9.329, 15.83], [5.442, 6.643, 19.239], [7.086, 10.408, 20.826], [3.584, 7.684, 21.025], [5.38, 1.227, 19.255], [8.96, 6.156, 19.174], [0.878, 7.932, 15.886], [6.809, 2.706, 18.8], [0.084, 2.442, 21.019], [7.312, 2.828, 15.741], [7.188, 4.788, 15.042], [7.085, 7.685, 21.023], [8.831, 5.2, 22.784], [0.312, 6.07, 14.97], [7.014, 1.378, 17.284], [10.484, 9.53, 18.118], [5.334, 2.759, 22.836], [3.581, 5.158, 20.83], [9.824, 0.196, 14.866], [8.534, 1.682, 14.716], [7.082, 5.159, 20.828], [3.584, 2.436, 21.023], [5.332, 5.2, 22.786], [3.583, 3.907, 22.414], [8.836, 2.759, 22.84], [1.832, 1.324, 21.308], [2.638, 9.434, 16.986], [5.335, 8.01, 22.837], [7.085, 3.906, 22.412], [1.834, 5.202, 22.793], [6.398, 7.243, 14.813], [1.849, 8.82, 12.662], [3.34, 5.341, 12.093], [1.347, 10.082, 14.809], [7.619, 6.6, 16.791], [2.003, 8.986, 15.665], [7.463, 6.274, 15.256], [5.457, 2.543, 15.357], [3.142, 10.364, 12.611], [2.859, 2.218, 14.967], [4.894, 8.413, 15.928], [8.893, 6.522, 14.67]]}, "structure_after_r2SCAN": {"cell_angstrom": [10.5, 10.5, 28.0], "elements": "Si O Si Si Si O O O O Si O O Si O O O O O Si O O Si O O Si Si O Si O Si O O O O Si O O Si O Si O O O Si Si O Si Si Si O Si O O O Si O O O O O O O O Si O O O O O Si O O O Hf Hf Hf Hf Hf Hf O Hf O Hf O O O O O Hf Hf O O O O Hf O O O Hf O O O O O Hf O O O O Hf Hf Hf Hf O O O O O O O O Hf O Hf O O O Hf O O O O Hf O O O O Hf O Hf O O Hf O O Yb O O O P P O O O Yb O", "tags": "111101100011101111100011001001100010010001111001001111000110010000110111121221211111212122211222211112121211212212112211112112211122112222221222111111111111", "positions_angstrom": [[8.998, 8.85, 11.831], [8.336, 10.328, 11.787], [6.422, 7.696, 11.809], [2.288, 7.297, 9.486], [8.864, 7.868, 6.318], [10.148, 1.877, 11.737], [1.521, 6.021, 10.258], [5.533, 2.681, 6.656], [7.373, 4.471, 6.016], [2.384, 2.802, 8.871], [4.872, -0.468, 15.22], [9.289, 3.885, 10.287], [4.938, 5.005, 11.665], [10.433, 10.126, 8.547], [4.686, 10.132, 10.439], [8.683, 1.262, 9.694], [9.246, 8.243, 10.319], [3.242, 1.701, 9.672], [8.048, 7.515, 9.412], [9.747, 3.645, 5.367], [7.304, 3.575, 8.46], [9.928, 2.061, 5.747], [5.836, 6.237, 12.155], [4.354, 6.212, 16.772], [4.35, 5.27, 8.776], [6.373, 3.944, 7.166], [2.432, 8.326, 10.685], [0.784, 9.171, 7.534], [3.167, 4.187, 8.656], [1.788, 5.486, 11.772], [0.872, 4.166, 11.994], [6.188, 0.344, 5.637], [8.029, 0.079, 7.482], [1.421, 7.861, 8.22], [0.104, 3.223, 10.937], [2.064, 2.247, 7.408], [4.922, 0.519, 7.99], [5.998, 2.232, 11.74], [10.311, 8.581, 6.398], [8.949, 4.845, 6.148], [3.718, 6.763, 8.855], [10.27, 9.116, 12.839], [7.896, 7.872, 12.499], [8.533, 4.51, 9.015], [4.656, 0.936, 9.521], [1.906, 10.106, 6.851], [2.13, 1.106, 6.275], [8.682, 1.314, 11.302], [5.07, 1.144, 6.49], [5.334, 5.141, 7.507], [4.639, 10.14, 12.072], [5.409, 8.755, 12.476], [5.729, 1.985, 10.155], [8.039, 5.922, 9.604], [7.746, 10.481, 5.877], [3.649, 1.097, 5.691], [9.071, 6.394, 5.643], [5.195, 4.911, 10.086], [5.374, 3.602, 12.315], [9.815, 1.931, 7.376], [0.899, 1.515, 5.276], [5.47, 0.956, 12.566], [9.45, 4.824, 7.706], [9.256, 0.728, 8.315], [8.181, 7.773, 7.803], [7.981, 8.925, 5.437], [1.316, 6.418, 13.049], [7.6, 2.325, 11.929], [8.751, 1.072, 5.16], [4.42, 1.048, 15.419], [6.675, 7.96, 10.198], [1.034, 2.936, 9.686], [2.146, 0.501, 18.985], [7.351, 8.601, 22.199], [1.839, 2.44, 16.182], [9.101, 6.017, 21.1], [5.599, 0.765, 21.097], [0.273, 0.5, 18.306], [5.599, 6.014, 21.101], [2.577, 3.874, 17.377], [7.332, 5.218, 18.37], [10.53, 5.585, 16.831], [3.98, 5.074, 18.235], [0.952, 3.75, 15.014], [2.098, 9.896, 22.568], [8.047, 3.424, 17.42], [0.354, 4.608, 20.62], [2.15, 5.787, 19.006], [0.35, 8.604, 22.2], [2.099, 6.015, 21.104], [0.346, 9.858, 20.615], [8.16, 8.088, 18.294], [0.473, 2.631, 18.03], [3.848, 9.853, 20.613], [0.35, 3.352, 22.201], [7.351, 1.878, 20.809], [2.097, 2.202, 22.625], [3.849, 1.16, 17.029], [0.628, 4.568, 18.444], [0.444, 0.815, 16.289], [5.731, 3.67, 18.397], [9.101, 7.453, 22.627], [3.229, 7.859, 14.609], [5.599, 9.894, 22.57], [7.206, 9.715, 18.435], [0.351, 7.134, 20.809], [8.837, 0.75, 19.02], [5.497, 8.969, 17.774], [9.098, 9.894, 22.574], [3.891, -0.318, 18.286], [9.101, 0.766, 21.099], [3.85, 8.601, 22.198], [9.717, 7.586, 17.2], [2.1, 7.455, 22.628], [9.128, 8.81, 15.72], [5.696, 6.094, 19.046], [7.352, 9.851, 20.614], [3.849, 7.128, 20.812], [5.647, 0.702, 19.058], [9.22, 5.658, 18.987], [1.146, 7.376, 15.834], [7.04, 2.196, 18.617], [0.349, 1.886, 20.806], [7.522, 2.357, 15.576], [7.412, 4.305, 14.88], [7.351, 7.128, 20.81], [9.097, 4.644, 22.571], [0.508, 5.599, 14.831], [7.264, 0.905, 17.094], [10.71, 9.063, 17.92], [5.6, 2.202, 22.624], [3.846, 4.601, 20.618], [9.997, -0.286, 14.777], [8.736, 1.2, 14.589], [7.347, 4.602, 20.616], [3.849, 1.879, 20.81], [5.598, 4.643, 22.574], [3.848, 3.35, 22.201], [9.101, 2.202, 22.627], [2.097, 0.767, 21.096], [2.897, 8.902, 16.887], [5.6, 7.453, 22.624], [7.35, 3.35, 22.199], [2.1, 4.645, 22.58], [6.62, 6.751, 14.677], [1.941, 8.633, 12.654], [3.369, 5.24, 11.987], [1.493, 9.55, 14.8], [7.865, 6.089, 16.623], [2.221, 8.458, 15.591], [7.689, 5.786, 15.091], [5.669, 2.086, 15.229], [3.181, 10.207, 12.656], [3.073, 1.748, 14.812], [5.117, 7.944, 15.753], [9.101, 6.041, 14.48]]}, "run_times": ["melt and quench of 2 cells with the learned potential PET-MAD, 64 runs (156 atoms): 1,892 to 5,159 s each on 4 vCPUs (AMD EPYC, Intel Xeon).", "r²SCAN relaxation in VASP, 128 runs (156 atoms): 728 to 9,802 s each on 16 vCPUs (AMD EPYC, Intel Xeon).", "HSE06 single point in VASP, 4 runs (156 atoms): 1,035 to 1,265 s each on 16 vCPUs (AMD EPYC, Intel Xeon)."]}